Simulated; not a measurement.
{"formula": "Na3BiO(OH)4·2H2O", "space_group": "P-1", "property": "Bader charges", "method": {"name": "r²SCAN+rVV10, with Bader's analysis of the density", "program": "our DFT code", "known_error": "In our tests on over 100 crystals, our DFT code's and VASP's mean charges of an element differed by 0.01 e in the median, and by about 0.3 e at most, in perchlorates, where our DFT code's match a calculation with all the electrons."}, "notes": ["Sites are numbered by element in the order of the structure's list, and are given only where an element's atoms differ by 0.05 e or more.", "A Bader charge is not an oxidation state: in a salt it's usually smaller, and in an alloy it also counts how the atoms share the space.", "Our own script averages the atoms' charges, and gives any maximum of the density on a bond between two like atoms of a non-metal or metalloid to those atoms.", "The values leave out spin–orbit coupling.", "The remaining notes are on the crystal's structure and ground state.", "Without spin–orbit coupling, a wide gap in r²SCAN+rVV10 of an oxide of Bi is typically within about 10% of the measured edge of absorption.", "With spin–orbit coupling a gap in r²SCAN+rVV10 is usually too narrow, so it needn't be nearer the real one than the gap without."], "structure": {"cell": {"a": 6.748, "b": 7.412, "c": 8.024, "alpha": 89.28, "beta": 92.54, "gamma": 64.21}, "sites": [["Na", "2i", 0.0502, 0.1243, 0.3705], ["Na", "2i", 0.2069, 0.3846, 0.633], ["Na", "2i", 0.3075, 0.6384, 0.3584], ["Bi", "2i", 0.4643, 0.8891, 0.6796], ["O", "2i", 0.0886, 0.1228, 0.6565], ["O", "2i", 0.1297, 0.1111, 0.084], ["O", "2i", 0.1808, 0.3794, 0.3502], ["O", "2i", 0.255, 0.701, 0.0655], ["O", "2i", 0.2569, 0.3805, 0.924], ["O", "2i", 0.3305, 0.6419, 0.6597], ["O", "2i", 0.431, 0.8774, 0.4218], ["H", "2i", 0.027, 0.8236, 0.9642], ["H", "2i", 0.0491, 0.1481, 0.7712], ["H", "2i", 0.1273, 0.4127, 0.2351], ["H", "2i", 0.1825, 0.9645, 0.0751], ["H", "2i", 0.2482, 0.496, 0.9931], ["H", "2i", 0.2218, 0.2873, 0.9894], ["H", "2i", 0.3224, 0.618, 0.7776], ["H", "2i", 0.404, 0.6838, 0.0514]], "relaxed_in": "r²SCAN+rVV10", "starting_structure": "a calculated one from the Materials Project"}, "values": {"mean_charges_e": {"Na": 0.87, "Bi": 1.85, "O": -1.31, "H": 0.59}, "charges_of_unlike_sites_e": {"H1": 0.64, "H2": 0.55, "H3": 0.54, "H4": 0.62, "H5": 0.63, "H6": 0.62, "H7": 0.55, "H8": 0.56}, "mean_basin_volumes_Å3": {"Na": 7.9, "Bi": 21.9, "O": 16.9, "H": 2.1}}, "ground_state": {"method": "r²SCAN+rVV10", "program": "our DFT code", "energy_above_hull_meV_per_atom": 0, "magnetic_order": "none"}, "run_times": {"this_property": ["Our DFT code, r²SCAN+rVV10 single point with Bader charges (38 atoms, 120 k-points): 30 s on 16 vCPUs (AMD EPYC)."]}}